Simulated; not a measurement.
{"formula": "LaCrO4F", "space_group": "C2/m", "property": "electric field gradients and quadrupole couplings", "method": {"name": "r²SCAN", "program": "dft", "known_error": "In our tests on 74 crystals, 83 quadrupole couplings of various elements lay typically 10% from the measured ones, and within 25% four times in five, though small ones can be far off."}, "notes": ["The gradients are for atoms at rest. Vzz is the tensor's principal value of largest size. A coupling is the size of eQVzz/h, for the isotope's tabulated quadrupole moment Q (Stone, IAEA, INDC(NDS)-0833, 2021). A site's number counts its element's sites in the structure's order.", "The remaining notes are on the crystal's structure and ground state.", "In a chromate or an alkali metal's vanadate, the gap in r²SCAN can be too wide, as four were by 15 to 23% in our tests."], "caution": "Some of these results are doubtful; see the notes after them.", "structure": {"cell": {"a": 9.656, "b": 7.538, "c": 6.864, "beta": 105.72}, "sites": [["La", "4i", 0.2074, 0, 0.1159], ["Cr", "4i", 0.3517, 0, 0.7281], ["O", "4i", 0.2624, 0, 0.4926], ["O", "4i", 0.4778, 0, 0.2511], ["O", "8j", 0.1924, 0.3269, 0.1502], ["F", "4i", 0.0183, 0, 0.8203]], "relaxed_in": "r²SCAN", "starting_structure": "a calculated one from the Alexandria database"}, "values": {"sites": {"La": {"Vzz_1e21_V_per_m2": -6.67, "asymmetry": 0.48, "Vzz_axis": "towards a neighbouring O", "isotope": "139La", "quadrupole_coupling_size_MHz": 33.2, "highest_NQR_line_MHz": 6.95}, "Cr": {"Vzz_1e21_V_per_m2": 3.15, "asymmetry": 0.42, "isotope": "53Cr", "quadrupole_coupling_size_MHz": 11.4, "highest_NQR_line_MHz": 5.88}, "O1": {"Vzz_1e21_V_per_m2": -3.31, "asymmetry": 0.98, "isotope": "17O", "quadrupole_coupling_size_MHz": 2.05, "highest_NQR_line_MHz": 0.545}, "O2": {"Vzz_1e21_V_per_m2": 3.15, "asymmetry": 0.93, "isotope": "17O", "quadrupole_coupling_size_MHz": 1.95, "highest_NQR_line_MHz": 0.522}, "O3": {"Vzz_1e21_V_per_m2": 4.21, "asymmetry": 0.86, "isotope": "17O", "quadrupole_coupling_size_MHz": 2.6, "highest_NQR_line_MHz": 0.705}, "F": {"Vzz_1e21_V_per_m2": 2.02, "asymmetry": 0.77}}}, "ground_state": {"method": "r²SCAN", "program": "dft", "energy_above_hull_meV_per_atom": 11, "magnetic_order": "none"}, "notes_on_the_results": {"notes": ["Where the asymmetry is near 1, Vzz's sign and axis say little."]}, "run_times": {"this_property": ["r²SCAN single point with electric field gradients (14 atoms, 180 k-points): 8 s on 16 vCPUs (AMD EPYC)."]}}